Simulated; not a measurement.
{"formula": "Tl2MnCl2F2", "space_group": "I4/mmm", "property": "refractive index and optical absorption", "method": {"name": "r²SCAN+U+rVV10 by independent particles, moved to HSE06's gap, without excitons, local fields, phonons or spin–orbit coupling", "program": "dft", "known_error": "We have no test on magnets, and in our tests on 54 other crystals with direct gaps over 1.2 eV, it missed the refractive index measured below the gap by 3% on average."}, "notes": ["In a magnet one shift for all transitions is crude, and those within an ion's own shell, which colour many such crystals, are missing. If p, d or f levels of Tl form a band edge, spin–orbit coupling mixes them, which can brighten a weak or forbidden transition, though not one that parity forbids, and can shrink the spread between polarisations.", "Spin–orbit coupling, which is left out, narrows the band gap by an estimated 0.23 eV, and may move the onsets by as much.", "The onsets share the error of HSE06's gap. In our tests on 44 magnetic insulators of 3d metals, HSE06 missed the measured gap, mostly an edge of absorption, by 0.7 eV on average, and was usually too wide.", "The remaining notes are on the crystal's structure and ground state.", "In our tests on five chlorides and bromides, the gap in r²SCAN with a U was up to 1.5 eV too narrow. We have tested no fluoride, whose gap may be several eV too narrow.", "With spin–orbit coupling a gap in r²SCAN+U+rVV10 is usually too narrow, so it needn't be nearer the real one than the gap without.", "r²SCAN+U+rVV10 can choose the wrong magnetic order, or give one to a crystal that really has none."], "structure": {"cell": {"a": 4.37, "c": 15.586}, "sites": [["Tl", "4e", 0, 0, 0.3699], ["Mn", "2a", 0, 0, 0], ["Cl", "4e", 0, 0, 0.1625], ["F", "4c", 0, 0.5, 0]], "relaxed_in": "r²SCAN+U+rVV10 (U = 1.7 eV on Mn)", "starting_structure": "a calculated one from the Alexandria database"}, "values": {"refractive_index_at_long_wavelengths": 2.0, "electronic_permittivity": 4.01, "refractive_index_at_589_nm": 2.06, "refractive_index_at_589_nm_by_polarisation": {"across c": 2.08, "along c": 2.02}, "birefringence_at_long_wavelengths": 0.05, "birefringence_at_589_nm": 0.061, "abbe_number": 23, "onset_of_direct_absorption_at_1_per_μm_eV": 4.21, "onset_above_band_gap_eV": 0.1, "onset_of_direct_absorption_at_10_per_μm_eV": 4.79, "direct_absorption_at_589_nm_per_μm": 0, "efficiency_of_an_ideal_solar_cell_0.5_μm_thick_by_direct_absorption_percent": 0.0}, "ground_state": {"method": "r²SCAN+U+rVV10", "program": "dft", "energy_above_hull_meV_per_atom": 28, "magnetic_order": "antiferromagnetic"}, "notes_on_the_results": {"notes": ["Every transition is moved up by 0.53 eV, which makes the least direct gap 4.14 eV, as in HSE06. The band gap in HSE06 is 4.10 eV, and without phonons nothing is absorbed between the two.", "The transition across r²SCAN+U+rVV10's least direct gap is weak: its Kane energy 2|p|²/m is 0.13 eV, as a mean over polarisations (0.12 across c and 0.14 along c). That is summed over the 2 transitions within about 0.03 eV of the lowest. The first transition at that point whose mean Kane energy is 1 eV or more lies 0.06 eV higher.", "Some polarisation reaches 1 per μm at 4.18 eV, and at 4.59 eV all of them do, a spread of 0.41 eV. By axis, it is first reached at 4.20 eV across c and 4.59 eV along c.", "Up to 11 eV, the mean ε₂, smoothed by 0.1 eV, has a peak of 6.7 at 6.8 eV."]}, "run_times": {"this_property": ["HSE06 single point with band energies (14 atoms, 3×3×3 k-mesh, bands at 6 k-points, spin-polarised): 29 s on 16 vCPUs (Intel Xeon).", "r²SCAN+U+rVV10 single point with independent-particle optics (14 atoms, 144 k-points, 36-point k-mesh for the optics, 136 bands, k·p interpolation between the k-points, spin-polarised): 72 s on 16 vCPUs (Intel Xeon).", "r²SCAN+U+rVV10 single point with independent-particle optics (14 atoms, 144 k-points, 1 k-point for the optics, 40 empty bands, spin-polarised): 30 s on 16 vCPUs (Intel Xeon).", "Together these used 35 vCPU-minutes."]}}